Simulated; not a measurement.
{"material": "an amorphous solid of 61.0% B₂O₃, 30.0% BaO, 9.0% Al₂O₃ by moles", "nominal_atomic_percent": {"Al": 4.39, "B": 29.76, "Ba": 7.32, "O": 58.54}, "how_its_cells_were_made": "The learned potential PET-MAD-S 1.6 cooled 6 melts of about 100 atoms (starting temperature 2700 to 3000 K) at 73 to 82 K/ps, with its pressure corrected to DFT's, to 45% of their starting temperature, and then to 300 K in a few ps. VASP, in r²SCAN+rVV10 without spin, then relaxed each glass's atoms and volume at 0 K. Springs kept the hot anions from pairing. So fast a quench leaves more disorder than a real glass has, and the composition may really crystallise or unmix.", "caution": "Some of these results are doubtful; see the notes after them.", "cell": "Number 3 of 6. One cell's values scatter about the glass's.", "atoms_in_the_cell": {"Al": 4, "B": 30, "Ba": 8, "O": 59}, "structure": {"method": "A learned potential's quench, last relaxed in r²SCAN+rVV10 by our DFT code.", "cubic_cell_side_angstrom": 10.919, "positions_angstrom": {"Al": [[8.35, 3.56, 7.12], [2.74, 0.21, 1.41], [7.88, 2.35, 1.3], [6.76, 5.76, 2.88]], "B": [[10.16, 5.7, 6.01], [2.23, 7.74, 6.97], [0.5, 4.7, 4.07], [2.62, 8.52, 2.88], [10.08, 9.77, 8.85], [0.91, 10.21, 10.36], [0.03, 8.95, 1.37], [7.46, 9.92, 2.77], [3.1, 9.29, 5.09], [1.72, 0.42, 5.78], [1.54, 6.33, 8.87], [3.08, 2.66, 2.61], [6.72, 5.33, 5.84], [7.45, 10.17, 5.18], [5.22, 0.87, 1.94], [9.21, 10.7, 1.46], [9.02, 4.28, 2.93], [8.31, 3.4, 10.01], [7.65, 10.0, 9.33], [8.16, 1.19, 6.59], [2.64, 6.05, 3.35], [1.9, 3.02, 5.69], [4.04, 0.6, 9.23], [3.32, 4.28, 4.68], [6.92, 7.6, 5.05], [4.84, 4.05, 1.51], [5.77, 5.8, 0.12], [10.77, 7.64, 7.6], [7.25, 1.39, 9.07], [5.28, 10.3, 3.92]], "Ba": [[0.07, 5.67, 0.83], [5.23, 8.78, 0.4], [10.47, 1.55, 3.66], [8.02, 6.6, 8.56], [4.03, 4.42, 8.71], [5.24, 9.42, 7.19], [6.13, 2.49, 4.41], [10.41, 8.63, 4.59]], "O": [[2.83, 9.43, 1.91], [0.51, 0.04, 5.4], [5.6, 4.35, 2.56], [0.38, 10.35, 9.09], [8.11, 10.81, 6.34], [3.4, 3.14, 3.89], [8.21, 10.29, 3.89], [3.22, 8.2, 6.17], [6.37, 1.59, 1.82], [0.96, 8.19, 6.86], [7.37, 8.77, 5.6], [10.4, 4.16, 3.16], [8.51, 5.46, 2.6], [9.89, 6.9, 6.65], [2.53, 6.79, 7.95], [9.53, 4.59, 6.4], [6.61, 6.69, 6.12], [8.56, 2.22, 5.83], [3.95, 10.25, 9.29], [6.79, 4.44, 6.91], [6.81, 4.91, 4.59], [0.08, 5.78, 4.93], [6.29, 6.44, 1.21], [4.71, 0.58, 3.23], [8.63, 3.75, 0.34], [1.51, 5.29, 3.12], [4.43, 0.49, 0.9], [9.1, 1.08, 1.23], [4.4, 9.31, 4.45], [2.95, 3.97, 5.98], [6.16, 10.79, 5.02], [7.66, 1.79, 7.81], [8.71, 3.94, 8.86], [8.97, 10.4, 9.39], [3.71, 3.24, 1.54], [6.74, 0.16, 9.27], [0.5, 9.01, 0.08], [7.11, 8.8, 9.33], [2.9, 7.17, 2.61], [1.7, 0.19, 0.01], [2.0, 1.78, 6.18], [8.09, 9.86, 1.54], [5.7, 6.32, 9.8], [2.09, 8.85, 4.11], [5.13, 4.54, 0.25], [9.86, 8.66, 8.11], [6.13, 9.71, 2.82], [2.85, 10.55, 5.78], [6.86, 7.32, 3.76], [10.44, 10.2, 1.86], [0.24, 6.75, 8.7], [7.41, 2.27, 10.08], [1.9, 5.48, 9.83], [3.55, 5.55, 4.26], [4.25, 1.81, 8.96], [10.9, 7.86, 2.1], [0.92, 3.49, 4.86], [2.25, 1.61, 2.44], [8.33, 3.08, 2.89]]}}, "density": {"method": "The volume that VASP's r²SCAN+rVV10 gave after the learned potential's quench.", "known_error": "It was 4% from the measured density (root mean square) in 45 oxide glasses and dense films.", "g_per_cm3": 3.16}, "thermal_conductivity": {"method": "Calculated by the harmonic theory of Allen and Feldman, in r²SCAN+rVV10 without spin, by our plane-wave PAW DFT code. That relaxed the cell's atoms again at its volume, to 0.003 eV/Å, and found its force constants by perturbation theory, at 500 eV and Γ. They were interpolated to 4×4×4 wavevectors, with the long-ranged forces of the Born charges. A mode's diffusivity sums its couplings to the others by the heat flux, and we gave that sum's delta function a Gaussian's standard deviation of 1.8 meV, which is four spacings of the lower half of the modes. The modes have Bose–Einstein statistics, and the structure is frozen at every temperature. Anharmonicity, the long free paths of sound waves, any electrons' heat and a film's interfaces are left out.", "known_error": "It usually reads low, and it failed its check on films. For about 55 bulk oxide glasses at room temperature, it gave a median 0.8 of the measured value, and 0.65 to 1.1 for eight in ten. About a quarter of those were measured as diffusivities, which we multiplied by our own heat capacities. For 19 oxide and nitride films the median was 0.8 too, but that range was 0.5 to 1.6, and it predicted the changes between one laboratory's films no better than assuming none. In–Zn and In–Ga–Zn oxides read 0.45 to 0.75, and no oxide of Hf or Zr could be checked. Other temperatures are nearly unchecked, and the cold values can be much lower still, as Si₃N₄'s was at 100 K.", "at_300_k_w_per_m_k": 0.523, "along_x_y_and_z_at_300_k_w_per_m_k": [0.441, 0.67, 0.459], "by_temperature_w_per_m_k": {"100 K": 0.279, "150 K": 0.366, "200 K": 0.431, "250 K": 0.482, "300 K": 0.523, "400 K": 0.586, "500 K": 0.631, "600 K": 0.662}}, "dielectric_response": {"method": "Perturbation theory in r²SCAN+rVV10 by our DFT code, on a shifted 2×2×2 mesh, with the ions' part from the harmonic modes at Γ. One soft mode can dominate that part in a cell.", "known_error": "These weren't themselves checked against measurements. In 356 oxide cells both constants were a median 2% above those of a method in VASP, whose static constant erred by about 25% against measured oxides. That one was 1.6 to 1.8 times too high for five of nine films with much La or Zr, and only 0.4 to 0.6 of the four highest measured constants, those of Nb₂O₅, SrTa₂O₆, LaLuO₃ and a bismuth borate.", "electronic_dielectric_constant": 2.52, "static_dielectric_constant": 6.59, "mean_born_charges_e": {"Al": 2.88, "B": 2.17, "Ba": 2.63, "O": -1.66}}, "notes_on_the_results": {"caution": ["In this cell, as last relaxed in r²SCAN+rVV10 by our DFT code, boron has only two neighbours within 2 Å at 1 of 30 sites. The learned potential's fast quench often leaves such atoms, which a real glass needn't have. In r²SCAN+rVV10, cells with them typically have a harmonic mode at 1,800 to 2,100 cm⁻¹, which cells without them lack."]}, "run_times": ["r²SCAN+rVV10 relaxation, perturbation theory with a field and Allen–Feldman sums in our DFT code (101 atoms): 340 s on 16 vCPUs (AMD EPYC)."]}